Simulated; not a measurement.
{"formula": "La3Ni4", "space_group": "Immm", "property": "electric field gradients and quadrupole couplings", "method": {"name": "r²SCAN", "program": "our DFT code", "known_error": "In our tests on 74 crystals, 83 quadrupole couplings of various elements lay typically 10% from the measured ones, and within 25% four times in five, though small ones can be far off."}, "notes": ["The gradients are for atoms at rest. Vzz is the tensor's principal value of largest size. A coupling is the size of eQVzz/h, for the isotope's tabulated quadrupole moment Q (Stone, IAEA, INDC(NDS)-0833, 2021). A site's number counts its element's sites in the structure's order."], "caution": "Some of these results are doubtful; see the notes after them.", "structure": {"cell": {"a": 4.003, "b": 4.115, "c": 18.041}, "sites": [["La", "2a", 0, 0, 0], ["La", "4j", 0.5, 0, 0.3209], ["Ni", "4i", 0, 0, 0.4345], ["Ni", "4j", 0.5, 0, 0.1385]], "relaxed_in": "r²SCAN", "starting_structure": "a guess, made by putting other elements into another crystal's structure, and relaxing or resizing it with learned potentials"}, "values": {"sites": {"La1": {"Vzz_1e21_V_per_m2": -8.45, "asymmetry": 0.22, "Vzz_axis": "along a", "isotope": "139La", "quadrupole_coupling_size_MHz": 42.1, "highest_NQR_line_MHz": 8.98}, "La2": {"Vzz_1e21_V_per_m2": -3.58, "asymmetry": 0.97, "isotope": "139La", "quadrupole_coupling_size_MHz": 17.8, "highest_NQR_line_MHz": 3.43}, "Ni1": {"Vzz_1e21_V_per_m2": 3.6, "asymmetry": 0.92, "isotope": "61Ni", "quadrupole_coupling_size_MHz": 14.1, "highest_NQR_line_MHz": 7.98}, "Ni2": {"Vzz_1e21_V_per_m2": 3.44, "asymmetry": 0.41, "isotope": "61Ni", "quadrupole_coupling_size_MHz": 13.5, "highest_NQR_line_MHz": 6.93}}}, "ground_state": {"method": "r²SCAN", "program": "our DFT code", "energy_above_hull_meV_per_atom": 10, "magnetic_order": "none"}, "notes_on_the_results": {"notes": ["The gradient at Ni1 and Ni2 is less sure than the known error says. In our repeats of gradients over 0.3 × 10²¹ V/m² that passed our other checks, our DFT code's and VASP's sizes differed by over a quarter at 17 of 48 sites of Ni and 12 of 44 of Ir, against 4% of all others.", "At Ni1 and Ni2, a coarser mesh of k-points may change the gradient by up to a quarter, or by 0.04 × 10²¹ V/m² where it is small.", "Where the asymmetry is near 1, Vzz's sign and axis say little.", "The remaining notes are on the crystal's structure and ground state.", "Another structure of this formula, one from Alexandria in space group Cmcm, lies 5 meV per atom below the crystal."]}, "run_times": {"this_property": ["Our DFT code, r²SCAN single point with electric field gradients, 2 runs (7 atoms): 15 s (1,280 k-points) and 28 s (2,700 k-points) on 16 vCPUs (AMD EPYC)."]}}